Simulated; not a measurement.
{"formula": "La2ScIn2", "space_group": "C2/m", "property": "Bader charges", "method": {"name": "r²SCAN, with Bader's analysis of the density", "program": "our DFT code", "known_error": "In our tests on over 100 crystals, our DFT code's and VASP's mean charges of an element differed by 0.01 e in the median, and by about 0.3 e at most, in perchlorates, where our DFT code's match a calculation with all the electrons."}, "notes": ["Sites are numbered by element in the order of the structure's list, and are given only where an element's atoms differ by 0.05 e or more.", "A Bader charge is not an oxidation state: in a salt it's usually smaller, and in an alloy it also counts how the atoms share the space.", "Our own script averages the atoms' charges, and gives any maximum of the density on a bond between two like atoms of a non-metal or metalloid to those atoms.", "Electrons between the atoms, as in an electride, count as an atom's unless the density has a maximum there.", "The remaining notes are on the crystal's structure and ground state.", "r²SCAN can give a metal moments that are too large, or that the real one lacks, and can choose the wrong order."], "caution": "The crystal's structure or ground state is in some doubt; see the notes after the results.", "structure": {"cell": {"a": 12.547, "b": 4.818, "c": 11.797, "beta": 118.58}, "sites": [["La", "4i", 0.0105, 0, 0.1784], ["La", "4i", 0.1861, 0, 0.6008], ["Sc", "4i", 0.2809, 0, 0.1305], ["In", "4i", 0.3665, 0, 0.9312], ["In", "4i", 0.4835, 0, 0.6151]], "relaxed_in": "r²SCAN", "starting_structure": "a calculated one from the Alexandria database"}, "values": {"mean_charges_e": {"La": 1.22, "Sc": 1.26, "In": -1.85}, "charges_of_unlike_sites_e": {"La1": 1.17, "La2": 1.27, "In1": -1.96, "In2": -1.74}, "mean_basin_volumes_Å3": {"La": 29.1, "Sc": 15.9, "In": 41.2}}, "ground_state": {"method": "r²SCAN", "program": "our DFT code", "energy_above_hull_meV_per_atom": 45, "magnetic_order": "ferromagnetic", "kind_of_order_is_decided_in_this_method": false}, "notes_on_the_results": {"notes": ["The remaining notes are on the crystal's structure and ground state.", "The magnetic order is undecided, since the lowest states are too close to rank with confidence."]}, "run_times": {"this_property": ["Our DFT code, r²SCAN single point with Bader charges, 2 runs (10 atoms, 300 k-points, spin-polarised): 68 s to 3.9 min each on 16 vCPUs (AMD EPYC)."]}}